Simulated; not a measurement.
{"formula": "TaPt3Zn2", "space_group": "P4/mmm", "property": "plasma frequency and Fermi velocity", "method": {"name": "r²SCAN", "program": "The DFT code and BoltzTraP2 26.3.1", "known_error": "In our tests on 28 metals, its plasma frequencies missed the measured ones by 13% in the median and were mostly too high, most of all in the magnets Fe and FeSn, at 1.7 and 2.6 times the measured."}, "notes": ["BoltzTraP2 interpolated the bands from 540 irreducible k-points. The sums over the Fermi surface are at 300 K, without spin–orbit coupling. The plasma frequency is Drude's, unscreened. All electrons are taken to have one mean free path λ, which isn't calculated. Correlations that make electrons heavier are left out."], "structure": {"cell": {"a": 2.847, "c": 10.985}, "sites": [["Ta", "1a", 0, 0, 0], ["Pt", "1d", 0.5, 0.5, 0.5], ["Pt", "2h", 0.5, 0.5, 0.1779], ["Zn", "2g", 0, 0, 0.3426]], "relaxed_in": "r²SCAN", "starting_structure": "a calculated one from the Alexandria database"}, "values": {"plasma_frequency_eV": 5.91, "rms_fermi_velocity_1e5_m_per_s": 7.72, "resistivity_times_mean_free_path_1e-16_ohm_m2": 11.8, "lowest_plasma_frequency_eV": 5.78, "highest_plasma_frequency_eV": 6.14, "resistivity_times_mean_free_path_along_best_axis_1e-16_ohm_m2": 11.2, "resistivity_times_mean_free_path_along_worst_axis_1e-16_ohm_m2": 12.1}, "ground_state": {"method": "r²SCAN", "program": "dft", "energy_above_hull_meV_per_atom": 11, "magnetic_order": "none"}, "notes_on_the_results": {"notes": ["The plasma frequency is 5.78 eV in the ab plane and 6.14 along c, with a root mean square of 5.91. On their own k-mesh, these sums have 0.33 states per eV and atom at the Fermi level.", "The resistivity times λ is 12.1 × 10⁻¹⁶ Ω m² in the ab plane and 11.2 along c, with a harmonic mean of 11.8."]}, "run_times": {"this_property": ["r²SCAN single point with band energies, 4 runs (6 atoms, 484 k-points): from 11 s (bands at 90 k-points) to 22 s (bands at 320 k-points) on 4 vCPUs (AMD EPYC), summing to 70 s.", "r²SCAN single point with band energies (6 atoms, 484 k-points, bands at 540 k-points): 8 s on 16 vCPUs (AMD EPYC).", "BoltzTraP2, band interpolation and Boltzmann transport, 3 runs (6 atoms): from 17 s (8 bands, 225 irreducible k-points) to 23 s (10 bands, 540 irreducible k-points) on 4 vCPUs (AMD EPYC), summing to 59 s.", "Together these used 11 vCPU-minutes."]}}